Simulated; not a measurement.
{"formula": "Na6NiF8", "space_group": "Fm-3m", "property": "relaxed structure and formation energy", "method": {"name": "r²SCAN+U (U = 2.4 eV on Ni)", "program": "dft", "known_error": "On oxides and halides with a U in our tests, it missed measured formation enthalpies by 0.03 eV per atom and volumes by 1% on average. Its competing phases and elements may have used any of our builds. Put on one zero, their energies agreed within 0.13 meV per atom in nine of ten, but about one magnetic run in fifty ended in another state."}, "notes": ["A learned potential took the relaxation's first steps, and DFT finished it. No distortion of lower symmetry was looked for, except any that an order of spins or orbitals brings, so the crystal may be unstable against one.", "The hull is built from a list of measured and predicted phases of these elements, in the same method. Most of those were relaxed by a learned potential and then loosely by DFT, which in a few left the potential's cell as it was.", "The energies of the metals with a U, and of O₂, F₂ and Cl₂, each have a shift that is fitted to measured formation enthalpies.", "In our tests on fluorides of Cr and Co, the method favoured the metal's higher valence by about 0.2 eV per metal atom, which bears on the energy above the hull.", "A label such as F1 counts that element's sites, in the structure's order.", "The formation energy is relative to bcc Na, Ni's fitted energy and F₂'s fitted energy.", "Our list of phases has no other structure of this formula, so none was compared.", "In our tests on five chlorides and bromides, the gap in r²SCAN with a U was up to 1.5 eV too narrow. We have tested no fluoride, whose gap may be several eV too narrow.", "r²SCAN+U can choose the wrong magnetic order, or give one to a crystal that really has none."], "caution": "Some of these results are doubtful; see the notes after them.", "values": {"formation_energy_eV_per_atom": -2.846, "energy_above_hull_meV_per_atom": 0, "band_gap_eV": 5.44, "gap_is_direct": false, "least_direct_gap_eV": 5.45, "density_g_per_cm3": 3.03, "volume_Å3_per_atom": 12.74, "magnetic_order": "ferromagnetic", "kind_of_order_is_decided_in_this_method": false, "net_moment_μB_per_formula_unit": 2.0, "dimensions_of_bonding": 3, "is_polar": false, "nearest_neighbours_Å": {"Ni–F": 2.02, "Na–F": 2.29}, "neighbours": {"Na": "6 F (2 at 2.29 and 4 at 2.30 Å) [NaF₆ octahedron, angles 77 to 103°]", "Ni": "6 F at 2.02 Å [NiF₆ octahedron]", "F1": "6 Na at 2.29 Å", "F2": "1 Ni at 2.02 Å and 4 Na at 2.30 Å"}, "shortest_distances_of_other_pairs_Å": {"Na–Na": 3.23, "Na–Ni": 3.23}, "lowest_mixture_of_other_formulas": [{"formula": "NaF", "space_group": "Fm-3m", "share_of_atoms": 0.533, "formation_energy_eV_per_atom": -2.962, "structure_is_from": "the Materials Project"}, {"formula": "Na2NiF4", "space_group": "Pbam", "share_of_atoms": 0.467, "formation_energy_eV_per_atom": -2.711, "structure_is_by_analogy": true}], "energy_above_that_mixture_meV_per_atom": -1}, "structure": {"cell": {"a": 9.143}, "sites": [["Na", "24d", 0, 0.25, 0.25], ["Ni", "4a", 0, 0, 0], ["F", "8c", 0.25, 0.25, 0.25], ["F", "24e", 0.2207, 0, 0]], "relaxed_in": "r²SCAN+U (U = 2.4 eV on Ni)", "before_relaxation": {"source": "a calculated one, made by putting other elements into a structure from the Materials Project or the Crystallography Open Database and relaxing it with the learned potential PET-OMat", "space_group": "Fm-3m", "cell": {"a": 9.32}, "sites": [["Na", "24d", 0, 0.25, 0.25], ["Ni", "4a", 0, 0, 0], ["F", "8c", 0.25, 0.25, 0.25], ["F", "24e", 0.2194, 0, 0]]}}, "notes_on_the_results": {"notes": ["Another state ties with parallel spins, which are shown by convention.", "The lowest orders that were compared lie within 1 meV per magnetic atom of each other, so in this method the crystal would order only below about 10 K, if at all, unless other pairs of spins couple more strongly.", "Through its 6 F, Na shares edges with 8 Na and 2 Ni, and corners with 6 Na (Na–F–Na 167 to 180°). Through its 6 F, Ni shares edges with 12 Na.", "The relaxed crystal is itself among the listed phases, one from Alexandria.", "The magnetic order is undecided, since the lowest states are too close to rank with confidence.", "The gap depends on the order: in r²SCAN+U and on the same k-points, another state, with opposed spins and no net moment, has a gap that is 0.05 eV wider.", "Occupations of the d shells' natural orbitals, out of 1 for each spin, with U = 2.4 eV on Ni: Ni, majority 1.00 × 5 and minority 1.00 × 3, 0.11 × 2.", "The band gap runs from the top of the valence bands at X in the majority spin to the bottom of the conduction bands at X in the other. The least direct gap within one spin lies at X."]}, "run_times": {"relaxation_and_ground_state": ["The learned potential PET-OMat, first guess at the structure, which DFT may not use (15 atoms): 6 s on 4 vCPUs (AMD EPYC).", "r²SCAN+U single point, 6 runs: from 8 s (15 atoms, 4×4×4 k-mesh, light settings) to 21 s (30 atoms, 32 k-points, spin-polarised, light settings) on 4 vCPUs (Intel Xeon), summing to 87 s.", "r²SCAN+U single point (30 atoms, 108 k-points, spin-polarised): 14 s on 16 vCPUs (Intel Xeon).", "r²SCAN+U relaxation (15 atoms, 4×4×4 k-mesh, spin-polarised, 5 steps): 21 s on 4 vCPUs (Intel Xeon).", "r²SCAN+U single point with band energies (15 atoms, 6×6×6 k-mesh, bands at 32 k-points, spin-polarised): 6 s on 16 vCPUs (AMD EPYC).", "r²SCAN+U single point with band energies, 2 runs (15 atoms, 6×6×6 k-mesh, bands at 11 k-points, spin-polarised): 19 s each on 4 vCPUs (Intel Xeon).", "Together these used 15 vCPU-minutes."]}}